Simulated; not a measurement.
{"series": "The B–Ta system: Hall coefficients", "what_changes": "the structure, and the share of Ta where the formulas differ", "about": "These values are gathered from the members' own records, and the series may have further members that aren't given here. A pair of members is compared in the methods that have both. The methods disagree on it if two put it in opposite orders, each by more than any stated margin, and it's otherwise too close to tell if one is within that margin. Signs are counted likewise. A percentage is null where the mean size is within the margin. Agreement between methods doesn't show that they're right.", "quantities": [{"quantity": "the mean weak-field Hall coefficient at 295 K, for equal mean free paths, in 1e-10 m³/C", "methods_and_checks": ["Plane-wave PAW DFT, on perfect crystals at zero pressure, some of which may really be disordered, or stable only at another pressure or temperature. The main method is r²SCAN. Every method takes the main one's 0 K lattice. The transport is semiclassical, and the scattering isn't calculated: all states are assumed to have equal paths. The mean is a third of the Hall tensor's trace, and is negative for electrons. Our Hall coefficients missed their lab check, which was fixed beforehand for equal paths. In 15 nonmagnetic compounds at room temperature, two of them silicides and none an aluminide, the main method's differed from the measured ones by a median 59%, with one sign wrong, and 5 of 14 elements' signs were wrong too. For equal times the compounds' differed by 57%, with no sign wrong. With the phonons' own scattering they differed by 39%, with no sign wrong, in the 14 that gave a value. Most of the measurements are of films or were read off figures, and three doubtful ones were left out. Other studies of three of our worst misses, which we looked for only afterwards, differ from those used by up to tenfold and lie nearer to ours, so these figures may overstate our errors up to twofold."], "members": [{"member": "TaB2 (P6/mmm)", "r²SCAN": -1.13, "PBEsol": -1.14, "LAK": -1.11, "HSE06": -1.12, "r²SCAN with spin–orbit coupling": -1.17}, {"member": "Ta3B4 (Immm)", "note": "For a field along at least one axis, the Hall coefficient's sign depends on the scattering.", "r²SCAN": -1.25, "PBEsol": -1.26, "LAK": -1.39, "HSE06": -1.15, "r²SCAN with spin–orbit coupling": -1.29}, {"member": "Ta5B6 (Cmmm)", "r²SCAN": -2.83, "PBEsol": -2.78, "LAK": -2.85, "HSE06": -2.83, "r²SCAN with spin–orbit coupling": -2.96}, {"member": "TaB (Cmcm)", "r²SCAN": -6.25, "PBEsol": -5.99, "LAK": -6.46, "HSE06": -6.46, "r²SCAN with spin–orbit coupling": -7.33}, {"member": "Ta3B2 (P4/mbm)", "note": "In HSE06 the program warned of a possible lower state, with a gap or unpaired spins, though true metals can get that warning too. None was searched for.", "r²SCAN": 2.8, "PBEsol": 2.55, "LAK": 2.96, "HSE06": 2.93, "r²SCAN with spin–orbit coupling": 2.4}, {"member": "Ta2B (I4/mcm)", "note": "In HSE06 the program warned of a possible lower state, with a gap or unpaired spins, though true metals can get that warning too. None was searched for. Its lattice has imaginary harmonic phonons at 295 K in r²SCAN, of up to 19i meV. Whether the real crystal keeps this structure wasn't calculated. In r²SCAN its ρλ differs 2.3-fold between directions, so a polycrystal's Hall coefficient can lie far from this mean.", "r²SCAN": -0.823, "PBEsol": -1.11, "LAK": -0.376, "HSE06": -0.628, "r²SCAN with spin–orbit coupling": -1.08}], "agreement": {"margin": 0.05, "all methods": {"on_each_member's_sign": {"agree": 6, "disagree": 0}, "on_each_pair's_order": {"agree": 13, "disagree": 0, "too_close_to_tell": 2}}, "PBEsol against r²SCAN": {"on_each_member's_sign": {"agree": 6, "disagree": 0}, "on_each_pair's_order": {"agree": 14, "disagree": 0, "too_close_to_tell": 1}, "mean_difference": -0.0412, "mean_absolute_difference_as_percent_of_the_mean_size": 5.7, "mean_absolute_difference_in_changes_between_members_as_percent_of_their_mean_size": 7.1}, "LAK against r²SCAN": {"on_each_member's_sign": {"agree": 6, "disagree": 0}, "on_each_pair's_order": {"agree": 15, "disagree": 0}, "mean_difference": 0.0428, "mean_absolute_difference_as_percent_of_the_mean_size": 6.6, "mean_absolute_difference_in_changes_between_members_as_percent_of_their_mean_size": 8.2}, "HSE06 against r²SCAN": {"on_each_member's_sign": {"agree": 6, "disagree": 0}, "on_each_pair's_order": {"agree": 14, "disagree": 0, "too_close_to_tell": 1}, "mean_difference": 0.0375, "mean_absolute_difference_as_percent_of_the_mean_size": 4.3, "mean_absolute_difference_in_changes_between_members_as_percent_of_their_mean_size": 4.9}, "r²SCAN with spin–orbit coupling against r²SCAN": {"on_each_member's_sign": {"agree": 6, "disagree": 0}, "on_each_pair's_order": {"agree": 15, "disagree": 0}, "mean_difference": -0.325, "mean_absolute_difference_as_percent_of_the_mean_size": 12.9, "mean_absolute_difference_in_changes_between_members_as_percent_of_their_mean_size": 12.5}}}, {"quantity": "the mean weak-field Hall coefficient at 295 K, for equal relaxation times, in 1e-10 m³/C", "methods_and_checks": ["Plane-wave PAW DFT, on perfect crystals at zero pressure, some of which may really be disordered, or stable only at another pressure or temperature. The main method is r²SCAN. Every method takes the main one's 0 K lattice. The transport is semiclassical, and the scattering isn't calculated: all states are assumed to have equal times. The mean is a third of the Hall tensor's trace, and is negative for electrons. Our Hall coefficients missed their lab check, which was fixed beforehand for equal paths. In 15 nonmagnetic compounds at room temperature, two of them silicides and none an aluminide, the main method's differed from the measured ones by a median 59%, with one sign wrong, and 5 of 14 elements' signs were wrong too. For equal times the compounds' differed by 57%, with no sign wrong. With the phonons' own scattering they differed by 39%, with no sign wrong, in the 14 that gave a value. Most of the measurements are of films or were read off figures, and three doubtful ones were left out. Other studies of three of our worst misses, which we looked for only afterwards, differ from those used by up to tenfold and lie nearer to ours, so these figures may overstate our errors up to twofold."], "members": [{"member": "TaB2 (P6/mmm)", "r²SCAN": -1.09, "PBEsol": -1.1, "LAK": -1.09, "HSE06": -1.09, "r²SCAN with spin–orbit coupling": -1.12}, {"member": "Ta3B4 (Immm)", "note": "For a field along at least one axis, the Hall coefficient's sign depends on the scattering.", "r²SCAN": -1.66, "PBEsol": -1.64, "LAK": -1.74, "HSE06": -1.68, "r²SCAN with spin–orbit coupling": -1.92}, {"member": "Ta5B6 (Cmmm)", "r²SCAN": -3.39, "PBEsol": -3.28, "LAK": -3.42, "HSE06": -3.52, "r²SCAN with spin–orbit coupling": -3.6}, {"member": "TaB (Cmcm)", "r²SCAN": -6.54, "PBEsol": -6.25, "LAK": -6.87, "HSE06": -6.72, "r²SCAN with spin–orbit coupling": -6.95}, {"member": "Ta3B2 (P4/mbm)", "note": "In HSE06 the program warned of a possible lower state, with a gap or unpaired spins, though true metals can get that warning too. None was searched for.", "r²SCAN": 2.47, "PBEsol": 2.23, "LAK": 2.77, "HSE06": 2.81, "r²SCAN with spin–orbit coupling": 1.89}, {"member": "Ta2B (I4/mcm)", "note": "In HSE06 the program warned of a possible lower state, with a gap or unpaired spins, though true metals can get that warning too. None was searched for. Its lattice has imaginary harmonic phonons at 295 K in r²SCAN, of up to 19i meV. Whether the real crystal keeps this structure wasn't calculated. In r²SCAN its ρλ differs 2.3-fold between directions, so a polycrystal's Hall coefficient can lie far from this mean.", "r²SCAN": -0.5, "PBEsol": -0.745, "LAK": -0.092, "HSE06": -0.36, "r²SCAN with spin–orbit coupling": 0.536}], "agreement": {"margin": 0.05, "all methods": {"on_each_member's_sign": {"agree": 5, "disagree": 1}, "on_each_pair's_order": {"agree": 15, "disagree": 0}}, "PBEsol against r²SCAN": {"on_each_member's_sign": {"agree": 6, "disagree": 0}, "on_each_pair's_order": {"agree": 15, "disagree": 0}, "mean_difference": -0.0125, "mean_absolute_difference_as_percent_of_the_mean_size": 5.8, "mean_absolute_difference_in_changes_between_members_as_percent_of_their_mean_size": 6.9}, "LAK against r²SCAN": {"on_each_member's_sign": {"agree": 6, "disagree": 0}, "on_each_pair's_order": {"agree": 15, "disagree": 0}, "mean_difference": 0.0447, "mean_absolute_difference_as_percent_of_the_mean_size": 7.3, "mean_absolute_difference_in_changes_between_members_as_percent_of_their_mean_size": 9.0}, "HSE06 against r²SCAN": {"on_each_member's_sign": {"agree": 6, "disagree": 0}, "on_each_pair's_order": {"agree": 15, "disagree": 0}, "mean_difference": 0.025, "mean_absolute_difference_as_percent_of_the_mean_size": 5.2, "mean_absolute_difference_in_changes_between_members_as_percent_of_their_mean_size": 6.3}, "r²SCAN with spin–orbit coupling against r²SCAN": {"on_each_member's_sign": {"agree": 5, "disagree": 1}, "on_each_pair's_order": {"agree": 15, "disagree": 0}, "mean_difference": -0.0757, "mean_absolute_difference_as_percent_of_the_mean_size": 16.1, "mean_absolute_difference_in_changes_between_members_as_percent_of_their_mean_size": 17.1}}}, {"quantity": "the mean weak-field Hall coefficient at 295 K, for the phonons' own scattering, in 1e-10 m³/C", "methods_and_checks": ["Plane-wave PAW DFT, on perfect crystals at zero pressure, some of which may really be disordered, or stable only at another pressure or temperature. The main method is r²SCAN. The linearised Boltzmann equation was solved at 295 K, at each functional's own 0 K lattice and without spin–orbit coupling, with harmonic phonons and their couplings from density-functional perturbation theory. It leaves out thermal expansion, anharmonicity, defects and all other scattering. The mean is a third of the Hall tensor's trace, and is negative for electrons. Our Hall coefficients missed their lab check, which was fixed beforehand for equal paths. In 15 nonmagnetic compounds at room temperature, two of them silicides and none an aluminide, the main method's differed from the measured ones by a median 59%, with one sign wrong, and 5 of 14 elements' signs were wrong too. For equal times the compounds' differed by 57%, with no sign wrong. With the phonons' own scattering they differed by 39%, with no sign wrong, in the 14 that gave a value. Most of the measurements are of films or were read off figures, and three doubtful ones were left out. Other studies of three of our worst misses, which we looked for only afterwards, differ from those used by up to tenfold and lie nearer to ours, so these figures may overstate our errors up to twofold."], "members": [{"member": "TaB2 (P6/mmm)", "r²SCAN": -1.03, "PBEsol": -0.998, "RPBE": -1.08}, {"member": "Ta3B4 (Immm)", "r²SCAN": -1.43}, {"member": "TaB (Cmcm)", "r²SCAN": -5.83, "PBEsol": -5.41, "RPBE": -5.82}, {"member": "Ta2B (I4/mcm)", "note": "In HSE06 the program warned of a possible lower state, with a gap or unpaired spins, though true metals can get that warning too. None was searched for. Its lattice has imaginary harmonic phonons at 295 K in r²SCAN, of up to 19i meV. Whether the real crystal keeps this structure wasn't calculated. In r²SCAN its ρλ differs 2.3-fold between directions, so a polycrystal's Hall coefficient can lie far from this mean. There's no value in r²SCAN."}], "agreement": {"margin": 0.05, "all methods": {"on_each_member's_sign": {"agree": 2, "disagree": 0}, "on_each_pair's_order": {"agree": 1, "disagree": 0}}, "PBEsol against r²SCAN": {"on_each_member's_sign": {"agree": 2, "disagree": 0}, "on_each_pair's_order": {"agree": 1, "disagree": 0}, "mean_difference": 0.226, "mean_absolute_difference_as_percent_of_the_mean_size": 6.6, "mean_absolute_difference_in_changes_between_members_as_percent_of_their_mean_size": 8.1}, "RPBE against r²SCAN": {"on_each_member's_sign": {"agree": 2, "disagree": 0}, "on_each_pair's_order": {"agree": 1, "disagree": 0}, "mean_difference": -0.02, "mean_absolute_difference_as_percent_of_the_mean_size": 0.9, "mean_absolute_difference_in_changes_between_members_as_percent_of_their_mean_size": 1.2}}}, {"quantity": "the transverse magnetoresistance at 295 K, in 10 T and for a path of 10 nm, in %", "methods_and_checks": ["Plane-wave PAW DFT, on perfect crystals at zero pressure, some of which may really be disordered, or stable only at another pressure or temperature. The main method is r²SCAN. Every method takes the main one's 0 K lattice. The transport is semiclassical, and the scattering isn't calculated: all states are assumed to have equal paths. It's a mean over three axes at right angles, and has no lab check."], "members": [{"member": "TaB2 (P6/mmm)", "r²SCAN": 1.1, "PBEsol": 1.1, "LAK": 1.2, "HSE06": 1.2, "r²SCAN with spin–orbit coupling": 0.89}, {"member": "Ta3B4 (Immm)", "r²SCAN": 1.7, "PBEsol": 1.7, "LAK": 1.8, "HSE06": 1.7, "r²SCAN with spin–orbit coupling": 1.4}, {"member": "Ta5B6 (Cmmm)", "r²SCAN": 2.0, "PBEsol": 2.1, "LAK": 2.0, "HSE06": 1.9, "r²SCAN with spin–orbit coupling": 1.7}, {"member": "TaB (Cmcm)", "r²SCAN": 1.4, "PBEsol": 1.3, "LAK": 1.4, "HSE06": 1.5, "r²SCAN with spin–orbit coupling": 1.3}, {"member": "Ta3B2 (P4/mbm)", "note": "In HSE06 the program warned of a possible lower state, with a gap or unpaired spins, though true metals can get that warning too. None was searched for.", "r²SCAN": 1.7, "PBEsol": 1.7, "LAK": 1.6, "HSE06": 1.6, "r²SCAN with spin–orbit coupling": 1.4}, {"member": "Ta2B (I4/mcm)", "note": "In HSE06 the program warned of a possible lower state, with a gap or unpaired spins, though true metals can get that warning too. None was searched for. Its lattice has imaginary harmonic phonons at 295 K in r²SCAN, of up to 19i meV. Whether the real crystal keeps this structure wasn't calculated.", "r²SCAN": 1.1, "PBEsol": 1.1, "LAK": 1.2, "HSE06": 1.1, "r²SCAN with spin–orbit coupling": 0.85}], "agreement": {"margin": 0.01, "all methods": {"on_each_member's_sign": {"agree": 6, "disagree": 0}, "on_each_pair's_order": {"agree": 13, "disagree": 0, "too_close_to_tell": 2}}, "PBEsol against r²SCAN": {"on_each_member's_sign": {"agree": 6, "disagree": 0}, "on_each_pair's_order": {"agree": 13, "disagree": 0, "too_close_to_tell": 2}, "mean_difference": 0.0, "mean_absolute_difference_as_percent_of_the_mean_size": 2.2, "mean_absolute_difference_in_changes_between_members_as_percent_of_their_mean_size": 15.2}, "LAK against r²SCAN": {"on_each_member's_sign": {"agree": 6, "disagree": 0}, "on_each_pair's_order": {"agree": 13, "disagree": 0, "too_close_to_tell": 2}, "mean_difference": 0.0333, "mean_absolute_difference_as_percent_of_the_mean_size": 4.4, "mean_absolute_difference_in_changes_between_members_as_percent_of_their_mean_size": 21.2}, "HSE06 against r²SCAN": {"on_each_member's_sign": {"agree": 6, "disagree": 0}, "on_each_pair's_order": {"agree": 13, "disagree": 0, "too_close_to_tell": 2}, "mean_difference": 0.0, "mean_absolute_difference_as_percent_of_the_mean_size": 4.4, "mean_absolute_difference_in_changes_between_members_as_percent_of_their_mean_size": 24.2}, "r²SCAN with spin–orbit coupling against r²SCAN": {"on_each_member's_sign": {"agree": 6, "disagree": 0}, "on_each_pair's_order": {"agree": 13, "disagree": 0, "too_close_to_tell": 2}, "mean_difference": -0.243, "mean_absolute_difference_as_percent_of_the_mean_size": 16.2, "mean_absolute_difference_in_changes_between_members_as_percent_of_their_mean_size": 20.0}}}]}